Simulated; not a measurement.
{"formula": "Sc3Pt4Al", "space_group": "P4/mmm", "property": "electric field gradients and quadrupole couplings", "method": {"name": "r²SCAN", "program": "dft", "known_error": "These runs use's own PAW data, which differ from the ground state's."}, "notes": ["The gradients are for atoms at rest. Vzz is the tensor's principal value of largest size. A coupling is the size of eQVzz/h, for the isotope's tabulated quadrupole moment Q (Stone, IAEA, INDC(NDS)-0833, 2021). A site's number counts its element's sites in the structure's order.", "Spin–orbit coupling is left out, which can move the gradients at and beside Pt. In our tests it moved some heavy elements' by next to nothing, and Bi's in Bi₂Se₃ by over half."], "caution": "Some of these results are doubtful; see the notes after them.", "values": {"sites": {"Sc1": {"Vzz_1e21_V_per_m2": -1.07, "asymmetry": 0.0, "isotope": "45Sc", "quadrupole_coupling_size_MHz": 5.67, "highest_NQR_line_MHz": 1.22}, "Sc2": {"Vzz_1e21_V_per_m2": 0.11, "asymmetry": 0.0, "isotope": "45Sc", "quadrupole_coupling_size_MHz": 0.566, "highest_NQR_line_MHz": 0.121}, "Pt1": {"Vzz_1e21_V_per_m2": 3.76, "asymmetry": 0.0, "Vzz_axis": "along c"}, "Pt2": {"Vzz_1e21_V_per_m2": -13.4, "asymmetry": 0.0, "Vzz_axis": "along c (towards a neighbouring Pt)"}, "Al": {"Vzz_1e21_V_per_m2": -0.36, "asymmetry": 0.0, "isotope": "27Al", "quadrupole_coupling_size_MHz": 1.28, "highest_NQR_line_MHz": 0.385}}}, "structure": {"cell": {"a": 3.209, "c": 13.107}, "sites": [["Sc", "1a", 0, 0, 0], ["Sc", "2g", 0, 0, 0.2602], ["Pt", "2h", 0.5, 0.5, 0.1325], ["Pt", "2h", 0.5, 0.5, 0.3904], ["Al", "1b", 0, 0, 0.5]], "relaxed_in": "r²SCAN", "starting_structure": "a calculated one from the Alexandria database"}, "ground_state": {"method": "r²SCAN", "program": "dft", "energy_above_hull_meV_per_atom": 60, "magnetic_order": "none"}, "notes_on_the_results": {"notes": ["At Pt1, a coarser mesh of k-points changes the gradient by 12%.", "By Löwdin's projections in the DFT code, Pt1's d orbitals hold 9.05 electrons, and dxy + dx²−y² − (dxz + dyz)/2 − dz² is −0.02, with z along the axis of Vzz; Pt2's d orbitals hold 9.06 electrons, and dxy + dx²−y² − (dxz + dyz)/2 − dz² is +0.02, with z along the axis of Vzz. These counts move charge from anions to cations, so they compare only between sites with like neighbours, and to about 0.03 electron. A positive imbalance makes Vzz more positive, but uneven p orbitals, which aren't counted, often outweigh it.", "The gradient at Pt1 and Pt2 is what is left of large parts that cancel.", "At Sc1, Sc2 and Al, a coarser mesh of k-points may change the gradient by up to a quarter, or by 0.04 × 10²¹ V/m² where it is small.", "We haven't compared a gradient at Pt1 and Pt2 with measurement, so the known error doesn't cover it."]}, "run_times": {"this_property": ["r²SCAN single point with electric field gradients (8 atoms, 2,888 k-points): 2.7 min on 4 vCPUs (Intel Xeon).", "r²SCAN single point with electric field gradients on a coarser k-mesh as a check (8 atoms, 1,350 k-points): 66 s on 4 vCPUs (Intel Xeon).", "r²SCAN single point (8 atoms, 676 k-points): 20 s on 4 vCPUs (AMD EPYC).", "Together these used 17 vCPU-minutes."]}}